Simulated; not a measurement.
{"formula": "Ta5Cr4Mn", "space_group": "P4/mmm", "property": "magnetic ground state among collinear orders", "method": {"name": "r²SCAN", "program": "dft", "known_error": "On metals of V to Ni other than oxides and halides in our tests, it told rightly whether a magnet has a net moment or is an antiferromagnet in 82 of 96, made strong magnets' net moments 14% too large on average, and gave moments to 13 of 22 that have no magnetic order. Its competing phases and elements may have used any of our builds. Put on one zero, their energies agreed within 0.13 meV per atom in nine of ten, but about one magnetic run in fifty ended in another state."}, "notes": ["The moments are spins alone, and a site's is that within a sphere whose radius is about 0.4 of its atom's shortest bond.", "A label such as Ta2 counts that element's sites, in the structure's order.", "The values with spin–orbit coupling rest on a further run, with no atom moved and the spins started along c. All the others leave it out.", "r²SCAN puts the magnetic metals Cr, Fe and Co too low in energy beside many of their compounds, so one that has been made can seem unstable, most of all where that element is among its competing phases.", "Plain r²SCAN's moments in the antiferromagnetic metals that we tested were about right where the measured ones are large, but 1 to 2 μB too high where those are about 2 μB or less. Plain r²SCAN also gives moments, small or large, to many metals that have no magnetic order."], "caution": "Some of these results are doubtful; see the notes after them.", "structure": {"cell": {"a": 3.079, "c": 15.494}, "sites": [["Ta", "1a", 0, 0, 0], ["Ta", "2g", 0, 0, 0.2013], ["Ta", "2g", 0, 0, 0.4024], ["Cr", "2h", 0.5, 0.5, 0.1012], ["Cr", "2h", 0.5, 0.5, 0.3012], ["Mn", "1d", 0.5, 0.5, 0.5]], "relaxed_in": "r²SCAN", "starting_structure": "a calculated one from the Alexandria database"}, "values": {"magnetic_order": "antiferromagnetic", "kind_of_order_is_decided_in_this_method": true, "net_moment_μB_per_formula_unit": 0.0, "site_moments_μB": {"Ta2": [0.25, -0.25], "Ta3": [0.12, -0.12], "Cr1": [0.98, -0.98], "Cr2": [1.02, -1.02]}, "with_spin_orbit": {"sizes_of_spin_moments_μB": {"Ta": {"from": 0.0, "to": 0.24}, "Cr": 0.99}}, "without_it_on_the_same_k_points": {"sizes_of_spin_moments_μB": {"Ta": {"from": 0.0, "to": 0.24}, "Cr": 0.98}}, "list_of_orders": [{"order": "the ground state's order (spins opposed in none of the Cr1–Cr1 pairs at 3.09 Å, none of the Cr1–Cr2 pairs at 3.10 Å, all of the Cr1–Cr1 pairs at 3.11 Å, all of the Cr2–Cr2 pairs at 6.14 Å and none at 6.17 Å)", "energy_meV_per_magnetic_atom": -2.6}, {"order": "spins opposed in none of the Cr1–Cr1 pairs at 3.09 Å, none of the Cr1–Cr2 pairs at 3.10 Å, all of the Cr1–Cr1 pairs at 3.11 Å, none of the Cr2–Cr2 pairs at 6.14 Å and none at 6.17 Å", "energy_meV_per_magnetic_atom": -1.2}, {"order": "parallel spins", "energy_meV_per_magnetic_atom": 0}]}, "ground_state": {"method": "r²SCAN", "program": "dft", "energy_above_hull_meV_per_atom": 68}, "notes_on_the_results": {"notes": ["By their coarse meshes of k-points, the list's energies can be several meV off.", "Spins are parallel out to 3.10 Å, and opposed in all of the Cr1–Cr1 pairs at 3.14 Å and in none at 4.35 Å. The spins form (001) layers 3.1 to 6.2 Å apart, two up and two down.", "This is the lowest state found from 37 collinear starts. The list's distances and energies, per Cr, are from rougher runs with fewer k-points, on the structure relaxed from parallel spins. With the two compared states relaxed and with the full k-points, this state lies 6.0 meV per Cr below parallel spins. The list leaves out further states, from +2.2 up."]}}